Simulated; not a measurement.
{"formula": "Ho2O3", "space_group": "C2/m", "property": "phonon spectrum", "method": {"name": "harmonic phonons by finite displacements in r²SCAN", "program": "Our DFT code for the forces and phonopy 4.13 for the interpolation, with our own scripts for the force constants and sums", "known_error": "In our tests of r²SCAN on insulators without moments, the highest optical frequency at Γ, without any longitudinal shift, was typically 1.3% from the measured one (91 crystals) and the entropy at 298 K 1.2% (62), with nine in ten within about 6 and 4%, but one soft polar mode was 30% too low."}, "notes": ["The force constants are from frozen waves at 6 distinct wavevectors, on a superlattice that is at least 6 Å across.", "The LO–TO splitting is from Born charges and ε∞ found by perturbation theory in our DFT code with r²SCAN.", "The optical frequencies at Γ are without the shift of the longitudinal modes.", "On a superlattice under 10 Å across the displacements may be off by 5% or more, since it has few of the long waves on which they rest.", "The sums over the modes are given whether or not the crystal survives to each temperature, and leave out anharmonicity and thermal expansion.", "The sums also lack the part of the 4f electrons that are held in the core.", "An instability between the calculated wavevectors could be missed, as could a weak one to a uniform strain.", "The Debye temperature is that of a Debye spectrum with the same mean frequency, and can lie far from the usual one, which rests on the sound waves.", "The dispersion's lines are in the reciprocal axes of the conventional cell, and run from Γ up to the wave that doubles the primitive cell. A point with * is interpolated, which is least sure for the lowest branches, and can make a real mode imaginary. At ζ = 0 the longitudinal modes have their shift for that direction. On a superlattice under 10 Å across, a low mode with * can be off by half or more, as one was in our test of HfVGe.", "Wavevectors q are in the reciprocal axes of the conventional cell.", "Our tests of these vibrations against measurement had no crystal with a partly filled 4f shell in the core.", "The remaining notes are on the crystal's structure and ground state.", "A real form can lie above another if it is made at high pressure or temperature. DFT can also misrank two forms, as r²SCAN puts rutile above anatase, and hcp Co above bcc.", "Ho is calculated as trivalent, with its 4f electrons held in the core, so their moment and levels are left out. Its PAW file is pslibrary's, regenerated with an added f projector that was set by agreement with VASP.", "The gap in r²SCAN is usually too narrow, but the 4f levels that are left out, above all Pr's and Tb's, can really lie inside a wide gap, and make the real one narrower still."], "caution": "The crystal's structure or ground state is in some doubt; see the notes after the results.", "values": {"has_imaginary_modes": false, "highest_frequency_cm-1": 640, "optical_frequencies_at_gamma_cm-1": [70, 74, 77, 88, 101, 101, 106, 113, 119, 127, 136, 163, 178, 179, 218, 224, 256, 262, 276, 284, 293, 306, 314, 318, 375, 384, 402, 414, 420, 432, 444, 444, 457, 458, 478, 485, 518, 545, 578, 606, 611, 630], "highest_longitudinal_frequency_at_gamma_cm-1": 638, "frequencies_at_zone_boundary_cm-1": {"q = (0, 0, 1/2)": [40, 42, 51, 59, 85, 94, 98, 102, 105, 109, 113, 116, 119, 138, 144, 153, 175, 220, 247, 261, 266, 276, 298, 301, 330, 331, 371, 374, 392, 404, 416, 419, 448, 452, 453, 457, 476, 478, 494, 523, 579, 599, 619, 625, 632], "q = (1/2, 1/2, 1/2)": [53, 75, 91, 93, 96, 106, 116, 117, 137, 143, 152, 156, 173, 184, 186, 209, 212, 220, 238, 248, 254, 286, 307, 314, 334, 339, 353, 358, 396, 401, 407, 412, 428, 432, 446, 448, 492, 499, 501, 546, 547, 556, 567, 596, 605], "q = (1/2, 1/2, 0)": [56, 71, 84, 102, 106, 106, 110, 122, 132, 133, 148, 150, 178, 187, 196, 201, 207, 225, 231, 245, 252, 286, 310, 322, 328, 335, 358, 370, 395, 400, 402, 418, 419, 440, 446, 454, 491, 493, 498, 540, 541, 566, 568, 594, 610], "q = (1, 0, 0)": [56, 68, 68, 69, 75, 82, 82, 97, 100, 101, 110, 121, 124, 128, 177, 179, 200, 203, 245, 248, 267, 291, 295, 304, 306, 332, 345, 370, 374, 401, 421, 430, 441, 448, 453, 456, 464, 498, 500, 542, 573, 585, 611, 625, 637], "q = (1, 0, 1/2)": [63, 66, 67, 76, 77, 78, 78, 86, 107, 111, 114, 115, 128, 143, 155, 163, 198, 200, 218, 261, 266, 278, 315, 315, 323, 352, 357, 373, 391, 402, 423, 424, 444, 446, 455, 457, 462, 465, 525, 536, 556, 586, 614, 619, 640]}, "dispersion_cm-1": {"(ζ, 0, 0)": {"ζ = 0": [0, 0, 0, 70, 74, 83, 88, 101, 101, 107, 113, 119, 127, 143, 163, 178, 192, 224, 234, 262, 276, 284, 292, 301, 307, 314, 318, 375, 402, 414, 420, 428, 444, 444, 457, 458, 467, 478, 518, 542, 559, 606, 611, 623, 630], "ζ = 1/2*": [33, 39, 59, 70, 77, 78, 90, 91, 100, 102, 115, 116, 120, 149, 169, 179, 191, 217, 235, 264, 265, 288, 294, 306, 307, 318, 326, 373, 394, 406, 422, 429, 443, 446, 454, 458, 462, 490, 509, 542, 565, 596, 612, 624, 634], "ζ = 1": [56, 68, 68, 69, 75, 82, 82, 97, 100, 101, 110, 121, 124, 128, 177, 179, 200, 203, 245, 248, 267, 291, 295, 304, 306, 332, 345, 370, 374, 401, 421, 430, 441, 448, 453, 456, 464, 498, 500, 542, 573, 585, 611, 625, 637]}, "(0, ζ, 0)": {"ζ = 0": [0, 0, 0, 70, 77, 77, 88, 101, 101, 106, 113, 119, 127, 136, 163, 178, 179, 218, 224, 256, 276, 284, 293, 304, 306, 318, 364, 384, 396, 402, 414, 432, 443, 444, 444, 457, 478, 485, 518, 545, 578, 601, 606, 611, 630], "ζ = 1/2*": [56, 72, 90, 100, 102, 105, 109, 125, 127, 140, 142, 152, 177, 192, 193, 200, 213, 217, 234, 244, 254, 288, 307, 322, 325, 338, 356, 369, 394, 400, 409, 414, 416, 435, 445, 461, 492, 497, 501, 521, 558, 562, 565, 595, 610], "ζ = 1": [56, 68, 68, 69, 75, 82, 82, 97, 100, 101, 110, 121, 124, 128, 177, 179, 200, 203, 245, 248, 267, 291, 295, 304, 306, 332, 345, 370, 374, 401, 421, 430, 441, 448, 453, 456, 464, 498, 500, 542, 573, 585, 611, 625, 637]}, "(0, 0, ζ)": {"ζ = 0": [0, 0, 0, 70, 74, 82, 88, 101, 101, 107, 113, 119, 127, 143, 163, 178, 179, 224, 225, 259, 262, 276, 284, 306, 314, 318, 375, 377, 402, 414, 420, 425, 444, 444, 457, 458, 469, 478, 510, 518, 577, 599, 611, 630, 633], "ζ = 1/4*": [21, 29, 58, 58, 75, 81, 95, 100, 100, 103, 117, 118, 131, 142, 157, 162, 176, 219, 240, 262, 264, 276, 288, 305, 318, 327, 372, 374, 403, 410, 415, 419, 445, 450, 456, 457, 472, 478, 502, 521, 578, 598, 615, 628, 633], "ζ = 1/2": [40, 42, 51, 59, 85, 94, 98, 102, 105, 109, 113, 116, 119, 138, 144, 153, 175, 220, 247, 261, 266, 276, 298, 301, 330, 331, 371, 374, 392, 404, 416, 419, 448, 452, 453, 457, 476, 478, 494, 523, 579, 599, 619, 625, 632]}}, "density_of_states": {"bin_width_cm-1": 40, "percent_of_modes": [0, 6, 13, 9, 8, 5, 5, 6, 7, 6, 7, 8, 6, 4, 5, 4]}, "mean_frequency_cm-1": 304, "mean_frequency_by_element_cm-1": {"Ho": 143, "O": 411}, "debye_temperature_of_the_mean_frequency_K": 583, "widest_gap_cm-1": 0, "zero_point_energy_meV_per_atom": 56.6, "vibrational_free_energy_meV_per_atom": {"50 K": 56, "100 K": 54, "200 K": 42, "298 K": 22, "600 K": -76, "1000 K": -264}, "vibrational_entropy_J_per_K_mol_atoms": {"50 K": 2.1, "100 K": 6.7, "200 K": 15.7, "298 K": 23.1, "600 K": 38.7, "1000 K": 51.0}, "isochoric_heat_capacity_J_per_K_mol_atoms": {"50 K": 4.2, "100 K": 9.5, "200 K": 16.7, "298 K": 20.3, "600 K": 23.6, "1000 K": 24.4}, "isochoric_specific_heat_at_298_K_J_per_g_K": 0.268, "mean_on_site_force_constant_N_per_m": {"Ho": 259, "O": 175}, "rms_displacement_along_one_axis_at_298_K_Å": {"Ho": 0.067, "O": 0.081}, "rms_displacement_along_one_axis_at_0_K_Å": {"Ho": 0.03, "O": 0.055}, "rms_displacement_by_axis_at_298_K_Å": {"Ho": {"a": 0.072, "b": 0.061, "c": 0.068}, "O": {"a": 0.088, "b": 0.076, "c": 0.08}}}, "measured": ["Measured on Ho2O3 (Mn2O3 type, Ia-3): Debye temperature 376.9 K (polycrystal, 298 K, from elastic constants).", "Measured on Ho2O3 (Ia-3): heat capacity 115.3 J/(mol K) (powder, 302.21 K).", "Measured on Ho2O3 (Ia-3): heat capacity 115 J/(mol K), or 23 J/(K·mol of atoms) (298 K).", "Measured on Ho2O3 (Ia-3): heat capacity 115 J/(mol K) (298 K).", "Measured on Ho2O3 (Ia-3): highest zone-centre phonon 590 cm⁻¹ (powder, Raman).", "Measured on Ho2O3 (cubic, Ia-3): standard entropy 31.6 J/(K·mol of atoms).", "Measured on Ho2O3 (Ia-3): standard entropy 156.4 J/(mol K) (298.15 K, low-temperature calorimetry)."], "structure": {"cell": {"a": 13.844, "b": 3.458, "c": 8.539, "beta": 100.11}, "sites": [["Ho", "4i", 0.1351, 0, 0.4868], ["Ho", "4i", 0.1908, 0, 0.1373], ["Ho", "4i", 0.4671, 0, 0.1866], ["O", "2a", 0, 0, 0], ["O", "4i", 0.029, 0, 0.6565], ["O", "4i", 0.2935, 0, 0.3767], ["O", "4i", 0.3253, 0, 0.0303], ["O", "4i", 0.3722, 0, 0.7178]], "relaxed_in": "r²SCAN", "starting_structure": "a calculated one from the Materials Project"}, "ground_state": {"method": "r²SCAN", "program": "our DFT code", "energy_above_hull_meV_per_atom": 31, "magnetic_order_without_4f_moments": "none"}, "notes_on_the_results": {"notes": ["The zone's boundary is listed only where a wave doubles the cell. The softest mode there has 92% of its kinetic energy on Ho, and moves the atoms mostly along b. Ho moves furthest.", "The spectrum has no gap wider than 6 cm⁻¹.", "The remaining notes are on the crystal's structure and ground state.", "The crystal lies 31 meV per atom above another structure of this formula, a measured one (COD 2101512) in space group Ia-3."]}, "run_times": {"this_property": ["Our DFT code, r²SCAN single point, 35 runs (15 atoms, 80 k-points): 26 to 47 s each on 4 vCPUs (Intel Xeon), summing to 24 min.", "Our DFT code, r²SCAN single point, 98 runs (30 atoms, 40 k-points): 8 to 52 s each on 16 vCPUs, summing to 28 min.", "Our DFT code, r²SCAN DFPT permittivity and Born charges with their ground state (15 atoms, 60 k-points, 80-point k-mesh for the field's response in a reduced basis, 192-point k-mesh for the sum of the electric susceptibility): 2.2 min on 16 vCPUs (Intel Xeon).", "phonopy, phonon spectrum and thermal properties from given force constants (15 atoms): 6 s on 4 vCPUs (AMD EPYC).", "phonopy, phonon density of states from given force constants (15 atoms): 3 s on 4 vCPUs (AMD EPYC).", "phonopy, phonon dispersion from given force constants (15 atoms): 1 s on 4 vCPUs (AMD EPYC).", "Together these used 9.7 vCPU-hours."]}}